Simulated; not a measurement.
{"formula": "C15H17N3OS", "space_group": "P-1", "property": "effective masses", "method": {"name": "r²SCAN+rVV10 without spin–orbit coupling or phonons, as the bare bands' conductivity masses, averaged over each edge's carriers at 300 K", "program": "The DFT code and BoltzTraP2 26.3.1", "known_error": "We have no test on crystals of molecules or on bands as narrow as its electrons', whose masses depend strongly on the functional, and whose real carriers often hop as small polarons."}, "notes": ["A carrier's mass is the harmonic mean over directions.", "The distance to the next band is the least at one k-point, among the states within 0.1 eV of the edge.", "Values are capped at 50 mₑ. A heavier mass is only rough, and the interpolation's noise can make it far too light.", "Coordinates of k are in the reciprocal axes of the conventional cell.", "The remaining notes are on the crystal's structure and ground state.", "In a crystal of molecules, the gap in r²SCAN+rVV10 was typically 35 to 45% narrower than by G₀W₀ in our tests."], "values": {"electron_mass_mₑ": 5.6, "electron_masses_by_direction_mₑ": {"at 12° from b": 2.6, "at 12° from the normal to the bc plane": 6.8, "normal to the ab plane": "over 50"}, "electron_density_of_states_mass_mₑ": 6.2, "effective_density_of_conduction_states_at_300_K_per_cm3": 3.9e+20, "conduction_bottom_at": "zone-boundary point k = (0.5, 0.5, 0.5)", "distance_to_the_next_conduction_band_eV": 0.03, "hole_mass_mₑ": 2.2, "hole_masses_by_direction_mₑ": {"along b": 0.73, "at 5° from the normal to the bc plane": "over 50", "normal to the ab plane": "over 50"}, "hole_density_of_states_mass_mₑ": 6.6, "effective_density_of_valence_states_at_300_K_per_cm3": 4.2e+20, "valence_top_at": "zone-boundary point k = (0, 0.5, 0)", "distance_to_the_next_valence_band_eV": 0.58}, "structure": {"cell": {"a": 5.576, "b": 9.771, "c": 12.614, "alpha": 86.18, "beta": 85.51, "gamma": 83.59}, "sites": [["C", "2i", 0.03, 0.158, 0.0687], ["C", "2i", 0.0096, 0.7268, 0.0093], ["C", "2i", 0.072, 0.4185, 0.863], ["C", "2i", 0.102, 0.9295, 0.2147], ["C", "2i", 0.123, 0.9915, 0.7863], ["C", "2i", 0.1613, 0.3955, 0.2346], ["C", "2i", 0.1579, 0.8795, 0.8584], ["C", "2i", 0.1642, 0.2694, 0.4198], ["C", "2i", 0.2269, 0.6485, 0.0267], ["C", "2i", 0.2468, 0.2712, 0.3011], ["C", "2i", 0.2465, 0.1279, 0.4709], ["C", "2i", 0.2547, 0.0803, 0.0729], ["C", "2i", 0.2926, 0.967, 0.1447], ["C", "2i", 0.264, 0.3828, 0.4748], ["C", "2i", 0.3529, 0.7463, 0.2958], ["H", "2i", 0.0348, 0.7149, 0.5721], ["H", "2i", 0.1795, 0.0453, 0.431], ["H", "2i", 0.1877, 0.1814, 0.2671], ["H", "2i", 0.1828, 0.1204, 0.5549], ["H", "2i", 0.2116, 0.3778, 0.5601], ["H", "2i", 0.1989, 0.4852, 0.4419], ["H", "2i", 0.2696, 1.0201, 0.7306], ["H", "2i", 0.3342, 0.8204, 0.8585], ["H", "2i", 0.3283, 0.6596, 0.3527], ["H", "2i", 0.4026, 0.1092, 0.0184], ["H", "2i", 0.409, 0.6501, 0.9915], ["H", "2i", 0.4318, 0.7088, 0.2197], ["H", "2i", 0.4444, 0.1112, 0.4652], ["H", "2i", 0.4448, 0.2603, 0.2916], ["H", "2i", 0.4687, 0.9079, 0.1442], ["H", "2i", 0.4749, 0.8124, 0.3263], ["H", "2i", 0.462, 0.3715, 0.4646], ["O", "2i", 0.1186, 0.8186, 0.2861], ["N", "2i", 0.1771, 0.316, 0.9208], ["N", "2i", 0.1705, 0.5561, 0.1086], ["N", "2i", 0.3022, 0.4531, 0.1621], ["S", "2i", 0.1444, 0.5349, 0.7591]], "relaxed_in": "r²SCAN+rVV10", "starting_structure": "a measured one from the Crystallography Open Database"}, "ground_state": {"method": "r²SCAN+rVV10", "program": "dft", "energy_above_hull_meV_per_atom": 213, "magnetic_order": "none"}, "notes_on_the_results": {"notes": ["Electrons, whose edge lies at the zone-boundary point k = (0.5, 0.5, 0.5): 2.57 mₑ at 12° from b, 6.85 at 12° from the normal to the bc plane and 200 normal to the ab plane, with a harmonic mean of 5.55. Their density-of-states mass, with all bands and valleys, is 6.24 mₑ. At the edge's own wavevector, the next band lies 0.18 eV higher. Among the states within 0.1 eV of the edge, that vertical distance falls to about 0.03 eV.", "Holes, whose edge lies at the zone-boundary point k = (0, 0.5, 0): 0.73 mₑ along b, 270 at 5° from the normal to the bc plane and 3800 normal to the ab plane, with a harmonic mean of 2.18. Their density-of-states mass, with all bands and valleys, is 6.59 mₑ. At the edge's own wavevector, the next band lies 0.75 eV lower. Among the states within 0.1 eV of the edge, that vertical distance falls to about 0.58 eV.", "The remaining notes are on the crystal's structure and ground state.", "Its volume ends 8% smaller than in the measured structure from which it began. The calculation leaves out thermal and zero-point expansion."]}, "run_times": {"this_property": ["r²SCAN+rVV10 single point with band energies, 6 runs (74 atoms, 16 k-points): from 12 s (bands at 50 k-points) to 2.1 min (bands at 320 k-points) on 16 vCPUs, summing to 5.2 min.", "BoltzTraP2, band interpolation and Boltzmann transport (74 atoms, 4 bands, 578 irreducible k-points): 4 s on 4 vCPUs (AMD EPYC).", "Together these used 84 vCPU-minutes."]}}